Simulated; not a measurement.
{"formula": "LiAc3Cr2O9", "space_group": "C2", "property": "altermagnetism and spin splitting", "method": {"name": "r²SCAN+U (U = 1 eV on Cr)", "program": "dft", "known_error": "Its classing of a given order agreed with a second analysis for all 137 antiferromagnets in our tests, so it is as sure as the calculated order and structure."}, "notes": ["The values leave out spin–orbit coupling.", "The remaining notes are on the crystal's structure and ground state.", "r²SCAN+U can choose the wrong magnetic order, or give one to a crystal that really has none.", "With a U, an order of the d orbitals can distort a crystal far more than it really does."], "values": {"is_altermagnet": false, "largest_spin_moment_within_a_sphere_μB": 1.59}, "structure": {"cell": {"a": 9.53, "b": 5.569, "c": 6.799, "beta": 90.92}, "sites": [["Li", "2a", 0, 0, 0], ["Cr", "4c", 0.1685, 0.5007, 0.6728], ["Ac", "2b", 0, 0.9976, 0.5], ["Ac", "4c", 0.1656, 0.5054, 0.1595], ["O", "2b", 0, 0.4964, 0.5], ["O", "4c", 0.0869, 0.27, 0.8243], ["O", "4c", 0.0885, 0.748, 0.826], ["O", "4c", 0.172, 0.012, 0.1794], ["O", "4c", 0.2453, 0.7381, 0.4917]], "relaxed_in": "r²SCAN+U (U = 1 eV on Cr)", "starting_structure": "a calculated one from the Alexandria database"}, "ground_state": {"method": "r²SCAN+U", "program": "dft", "energy_above_hull_meV_per_atom": 0, "magnetic_order": "antiferromagnetic"}, "notes_on_the_results": {"notes": ["In the calculated order, spins are parallel out to 3.95 Å, and opposed in all of the Cr–Cr pairs at 3.98 Å and in none at 5.45 Å. The real crystal's pattern can be another.", "It isn't an altermagnet, since a translation takes one spin's atoms to the other's, which makes the two spins' bands the same at every k-point. None of the orders that were searched is one.", "The remaining notes are on the crystal's structure and ground state.", "The crystal's relaxation began in space group P-3m1 with 15 atoms in the primitive cell, and didn't keep that symmetry.", "In our tests on oxides of tetravalent or pentavalent Cr, so narrow a gap in r²SCAN with a U was typically a quarter of HSE06's. So it may be several times too narrow, though the only one that we could set against measurement was too wide."]}}